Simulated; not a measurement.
{"formula": "Sc2V2O7", "space_group": "C2/m", "property": "magnetic ordering temperature, exchange couplings and magnons", "method": {"name": "r²SCAN+U (U = 1 eV on V) fit to collinear orders' energies, with a classical Monte Carlo", "program": "The DFT code and UppASD 6.0.2", "known_error": "On oxides and fluorides with a U it was mostly too low, and came within a quarter of the measured ordering temperature for 7 of 9 in our first test but only 1 of 11 in a second, where it gave 0.1 to 2 times the measured one, and it was far too high for a ferromagnetic iodide."}, "notes": ["These values belong to the calculated collinear order, which may well not be the real one, and another order would have others.", "The couplings are from the energies of collinear orders, with the relaxed crystal held. 16 runs were made, in cells of up to 22 atoms. The k-meshes have 72 to 144 points.", "The model leaves out anisotropy, which can hold a collinear order against a small gain.", "The Curie–Weiss temperature is much rougher than an ordering temperature, and can have the wrong sign where couplings compete.", "A coupling's neighbours are the number of such pairs that an atom of its first site has, on average.", "With the same couplings, quantum spins S would have mean-field and Curie–Weiss temperatures (S + 1)/S times as large as these classical ones.", "With a U the couplings and magnons may still be too strong. Classical spins order too low, which can hide that in the temperature.", "The remaining notes are on the crystal's structure and ground state.", "r²SCAN+U can choose the wrong magnetic order, or give one to a crystal that really has none.", "A U can give moments to a compound with one d electron that really has none, as it does the metal SrVO₃, and VO₂, whose ions really pair."], "caution": "The crystal's structure or ground state is in some doubt; see the notes after the results.", "values": {"curie_temperature_K": null, "mean_field_temperature_K": null, "curie_weiss_temperature_K": 706, "model_keeps_the_order": false, "magnon_bandwidth_meV": null, "mean_spins_with_what_they_induce_μB": {"V": 1.0}, "chief_couplings": [{"pair": "V–V", "distance_Å": 3.09, "neighbours": 1, "J_meV": 3.0}, {"pair": "V–V", "distance_Å": 3.5, "neighbours": 1, "J_meV": 178.8}, {"pair": "V–V", "distance_Å": 4.59, "neighbours": 2, "J_meV": 0.29}, {"pair": "V–V", "distance_Å": 4.67, "neighbours": 1, "J_meV": -0.28}, {"pair": "V–V", "distance_Å": 5.45, "neighbours": 4, "J_meV": 0.08}]}, "structure": {"cell": {"a": 6.251, "b": 8.918, "c": 5.099, "beta": 99.93}, "sites": [["Sc", "4g", 0, 0.3134, 0], ["V", "4i", 0.2525, 0, 0.3956], ["O", "2c", 0, 0, 0.5], ["O", "4i", 0.4285, 0, 0.7293], ["O", "8j", 0.2264, 0.1702, 0.2018]], "relaxed_in": "r²SCAN+U (U = 1 eV on V)", "starting_structure": "a calculated one from the Materials Project"}, "ground_state": {"method": "r²SCAN+U", "program": "dft", "energy_above_hull_meV_per_atom": 18, "magnetic_order": "ferromagnetic", "kind_of_order_is_decided_in_this_method": false}, "notes_on_the_results": {"notes": ["They are fitted to E = −Σ J e·e over pairs of unit vectors, so a positive J favours parallel spins. There are 7 couplings, out to 5.5 Å, which take in those of longer bonds. Of the couplings, 2 are too small to tell from none, and taken as none. The fit misses the energies by 0.13 meV per spin, where those energies span 180 meV per spin.", "All of one atom's couplings add up to: V +182 meV.", "Cooled in UppASD, the model ends in another collinear order, 0.27 meV per spin below this order. That gain is 0.3% of the cooled state's energy. In that state the V–V pairs at 4.67 Å that are parallel in this order have a mean cosine of −1.00.", "In a classical Monte Carlo (UppASD) it is disordered even at a twenty-fifth of the 708 K of mean field, so no ordering temperature or magnons are given. Its couplings of over a twentieth of the strongest join the spins only into small groups.", "The remaining notes are on the crystal's structure and ground state.", "Learned potentials relaxed some other structures of this formula and put them higher, and DFT didn't calculate them, so one may still be lower.", "The magnetic order is undecided, since the lowest states are too close to rank with confidence."]}, "run_times": {"this_property": ["r²SCAN+U single point, 2 runs (11 atoms, 144 k-points, spin-polarised): 35 to 45 s each on 4 vCPUs.", "r²SCAN+U single point, 14 runs (22 atoms, spin-polarised): from 10 s (75 k-points) to 39 s (80 k-points) on 16 vCPUs, summing to 3.9 min.", "UppASD, classical Heisenberg Monte Carlo temperature scan with the model's ground state (2 spins and 9 couplings per cell, supercells of some thousands of spins): 16 s on 16 vCPUs (AMD EPYC).", "Together these used 72 vCPU-minutes."]}}